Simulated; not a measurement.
{"formula": "Cs2KFeF6", "space_group": "Fm-3m", "property": "band gap and magnetic moments under pressure", "method": {"name": "r²SCAN+U (U = 2.5 eV on Fe), from cells of slightly less and more volume with the shape and atoms relaxed, at 0 K", "program": "dft", "known_error": "In our tests of r²SCAN on nine mostly stiff crystals without moments, the gap's dE/d ln V was on average 1.0 eV from the measured one and its dE/dP 7 meV per GPa, though a soft crystal's error per GPa can be many times that, and those tests say nothing of a magnet's slopes."}, "notes": ["The remaining notes are on the crystal's structure and ground state.", "In our tests on five chlorides and bromides, the gap in r²SCAN with a U was up to 1.5 eV too narrow. We have tested no fluoride, whose gap may be several eV too narrow.", "r²SCAN+U can choose the wrong magnetic order, or give one to a crystal that really has none."], "caution": "Some of these results are doubtful; see the notes after them.", "values": {"gap_slope_with_pressure_meV_per_GPa": -13.7, "gap_slope_with_log_volume_eV": 0.55, "least_direct_gap_slope_with_log_volume_eV": -1.85, "log_moment_slope_with_log_volume": 0.0, "hydrostatic_bulk_modulus_GPa": 40.0}, "structure": {"cell": {"a": 9.044}, "sites": [["Cs", "8c", 0.25, 0.25, 0.25], ["K", "4a", 0, 0, 0], ["Fe", "4b", 0.5, 0.5, 0.5], ["F", "24e", 0.2844, 0, 0]], "relaxed_in": "r²SCAN+U (U = 2.5 eV on Fe)", "starting_structure": "a calculated one from the Materials Project"}, "ground_state": {"method": "r²SCAN+U", "program": "dft", "energy_above_hull_meV_per_atom": 0, "band_gap_eV": 3.98, "magnetic_order": "ferromagnetic", "kind_of_order_is_decided_in_this_method": false}, "notes_on_the_results": {"notes": ["With 2% less and more volume (steps of 0.02 in ln V), and the shape and atoms relaxed, in the same magnetic order, the pressure changes by +0.85 and −0.75 GPa, which is a bulk modulus of 40.0 GPa.", "The r²SCAN+U gap changes by −11 meV when squeezed and by +10 meV when stretched, so dE/d ln V is 0.55 eV and dE/dP is −13.7 meV per GPa.", "The least direct gap changes by +38 meV when squeezed and by −35 meV when stretched, so its dE/d ln V is −1.85 eV and its dE/dP is 46.1 meV per GPa.", "The integral of the spin density's size, which is 0.51 μB per atom, changes by 0.00% when squeezed and by 0.00% when stretched, so d ln m/d ln V is 0.00. The net moment doesn't change.", "A slope of under 1 eV in the volume is within the method's error, so even its sign is unsure.", "The remaining notes are on the crystal's structure and ground state.", "The magnetic order is undecided, since the lowest states are too close to rank with confidence.", "The gap depends on the order: in r²SCAN+U and on the same k-points, another state, with opposed spins and no net moment, has a gap that is 0.09 eV wider."]}, "run_times": {"this_property": ["r²SCAN+U relaxation in a fixed cell, 3 runs (10 atoms, 6×6×6 k-mesh, spin-polarised): from 9 s (2 steps) to 10 s (3 steps) on 16 vCPUs (AMD EPYC), summing to 28 s.", "r²SCAN+U single point with band energies, 3 runs (10 atoms, 6×6×6 k-mesh, bands at 22 k-points, spin-polarised): 16 to 23 s each on 4 vCPUs (AMD EPYC), summing to 61 s.", "Together these used 12 vCPU-minutes."]}}